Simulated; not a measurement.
{"formula": "Cu3PSe2S2", "space_group": "Pmn2_1", "property": "point defect", "of": {"defect": "F on Se's site", "site": ["Se", "2a", 0, 0.8241, 0.1311]}, "method": {"name": "HSE06 supercell at one k-point, with the atoms held where r²SCAN left them after a search in PBEsol, and corrected for its size", "program": "VASP 6.6.1, with our DFT code for the band gap and the permittivities, and pydefect 0.10.1 for the correction"}, "notes": ["Charges from +1 to −1 were calculated, in a supercell of 64 atoms whose images lie 11.6 Å apart. There, at one mean-value k-point, away from Γ, VASP relaxed eleven defect structures with PBEsol, and then, with r²SCAN, the best at each charge that the defect held. A relaxation stops, often at its first step in the second functional, once it is predicted to gain under 4 meV more in the first or 8 meV in the second, and that gain is counted. One that runs out of steps may have up to 50 meV left. The size correction (after Kumagai and Oba) uses a static permittivity of 11.4 to 11.8 by axis. Of two sites it is on the one that is lowest at a charge of +1, by 0.08 eV in PBEsol. Its other charges were started only there, and on another site its levels may differ.", "Only the nearest neighbours are listed, so longer bonds may be left out.", "The remaining notes are on the crystal's structure and ground state.", "r²SCAN puts Cu's and Ag's filled d levels too high, so such a compound's gap is typically 0.6 to 1.1 eV too narrow, and can close."], "caution": "Some of these results are doubtful; see the notes after them.", "structure": {"cell": {"a": 7.371, "b": 6.509, "c": 6.238}, "sites": [["Cu", "2a", 0, 0.1721, 0], ["Cu", "4b", 0.2476, 0.3406, 0.4621], ["P", "2a", 0, 0.8188, 0.492], ["Se", "2a", 0, 0.1435, 0.6127], ["Se", "2a", 0, 0.8241, 0.1311], ["S", "4b", 0.2348, 0.6623, 0.6016]], "relaxed_in": "r²SCAN", "starting_structure": "a calculated one from the Materials Project"}, "values": {"host_band_gap_eV": 1.57, "stable_charges": null, "transition_levels": [{"charges": "0/-1", "above_valence_band_eV": null, "below_conduction_band_eV": null}]}, "ground_state": {"method": "r²SCAN", "program": "our DFT code", "energy_above_hull_meV_per_atom": 19, "magnetic_order": "none"}, "notes_on_the_results": {"notes": ["VASP then ran HSE06 on two of the defect's structures and on the perfect cell, with the atoms held. Those are the states that were stable in r²SCAN or might become so, and the hybrid hasn't tested any other charge. The valence-band top is the perfect cell's highest level, moved by r²SCAN's step from its k-point to the true top, and the gap of 1.6 eV is HSE06's by our DFT code.", "As the Fermi level rises through the gap, the defect's charge seems to go from 0 to −1. (0/−1) isn't settled, and came out shallow: no deeper state of its hole was found, and a hydrogen-like model with a calculated band mass of 0.61 free-electron masses binds it by roughly 0.061 eV. No positive state was found to be stable in the gap.", "Counting from the valence-band top, the study from r²SCAN's energies, in the same gap, has (0/−1) shallow, about 0.061 eV from the valence-band top by a hydrogen-like model. Not all of that study's levels are settled.", "At a charge of −1, it has 3 Cu at 2.09 to 2.14 Å, where Se had 1 P at 2.25 Å and 3 Cu at 2.40 Å (of which 1 P is now 2.90 Å away), and lies 0.8 Å off the site.", "In HSE06 some of the charge is in a band at a charge of 0, so that state is left out.", "These further numbers aren't settled. A state at a charge of 0 isn't counted, since some of the charge is in a band. If it is counted, then by HSE06's own states, at 0 and −1, (0/−1) lies 0.12 eV above the valence-band top. The energy of so spread a hole depends on the cell. At its one k-point, the perfect crystal's highest filled level lies 0.15 eV below the valence-band top, and the hole gains up to 0.11 eV by exchange with itself.", "The study in r²SCAN has this doubt. By a count of its electrons it could be a donor, but no run at a positive charge gave a state that is counted. r²SCAN's valence band lies above HSE06's, and may cover a donor level. So any level near that band may be wrong, and a positive charge may be stable."], "on_the_method": {"known_error": "Twenty donors' levels were 0.13 eV from measured ones on average, but the eight deeper than 0.1 eV were 0.3 off and the worst 1.2."}}, "run_times": {"this_property": ["Our DFT code, r²SCAN single point (16 atoms, 36 k-points): 16 s on 4 vCPUs (Intel Xeon Platinum 8488C).", "Our DFT code, HSE06 single point with band energies (16 atoms, 54 k-points, bands at 3 k-points): 4.8 min on 16 vCPUs (Intel Xeon).", "Our DFT code, r²SCAN single point with band energies (16 atoms, 64 k-points, bands at 4 k-points): 5 s on 16 vCPUs (AMD EPYC).", "Our DFT code, r²SCAN DFPT Γ-point phonons, permittivity and Born charges with their ground state (16 atoms, 96 k-points, 504-point k-mesh for the density and further k-points of its own for the field's response): 4.5 min on 16 vCPUs (AMD EPYC).", "pydefect, finite-size charge corrections, 11 runs: 2 to 3 s each on 4 vCPUs, summing to 23 s.", "Its runs, timed or not, include those on the perfect crystal, and the semilocal search for the defect's structures."]}}